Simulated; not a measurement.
{"formula": "ScRuPdIn", "space_group": "F-43m", "property": "orbital make-up of the electronic states", "method": {"name": "r²SCAN, with Löwdin's projections of the states", "program": "our DFT code", "known_error": "In our tests on 61 crystals, our DFT code and VASP agreed within 0.05 eV on a centre and 1 point on a share nine times in ten, but another choice of orbitals often changes a share by 10 to 60% of itself, and typically moves a centre by 0.1 eV, or by 0.3 for an early metal's d and 0.7 for a metal's p."}, "notes": ["Our DFT code projects the states on free atoms' orbitals, made orthogonal by Löwdin's method, and our own script averages over energy, so counts and shares are approximate.", "A shell's centre is the mean energy of the middle 80% of its filled states, over all its element's atoms, and its marks are the means around their 10% and 90% points. Its count includes its share of the bonds, so a formally empty shell has one too.", "Energies are from the Fermi level, and states are counted down to −12 eV, or −17 for Sc 3d, In 5s and In 5p. A shell may have gaps between its marks, so its centre is a mean and needn't be a level. Weight in a distant band can pull a mark far out, and the centre too.", "Densities of states are of both spins, and are converged to about 5%, except beside narrow peaks and in dips. Those at the Fermi level are averaged over about 0.1 eV, so beside a steep edge they take in its tail.", "The rest of the states lies in shells that aren't named, such as most elements' outer s, or in no orbital, as between the atoms. Most metals' empty p shells aren't projected on, so their neighbours' counts and shares take in part of that weight.", "The d shell of Sc is wide enough to take in part of the neighbours' states, so its weight in the filled states and at the Fermi level can be too high.", "These states are calculated without spin–orbit coupling, which would split In 5p."], "structure": {"cell": {"a": 6.443}, "sites": [["Sc", "4a", 0, 0, 0], ["Ru", "4c", 0.25, 0.25, 0.25], ["Pd", "4d", 0.75, 0.75, 0.75], ["In", "4b", 0.5, 0.5, 0.5]], "relaxed_in": "r²SCAN", "starting_structure": "a calculated one from the Alexandria database"}, "values": {"filled_shells": {"Sc 3d": {"electrons_per_atom": 1.7, "centre_eV": -2.49, "lower_mark_eV": -5.3, "upper_mark_eV": -0.6}, "Ru 4d": {"electrons_per_atom": 7.6, "centre_eV": -1.87, "lower_mark_eV": -3.9, "upper_mark_eV": -1.0}, "Pd 4d": {"electrons_per_atom": 9.2, "centre_eV": -3.82, "lower_mark_eV": -4.8, "upper_mark_eV": -2.4}, "In 5s": {"electrons_per_atom": 1.1, "centre_eV": -6.53, "lower_mark_eV": -7.9, "upper_mark_eV": -2.0}, "In 5p": {"electrons_per_atom": 2.2, "centre_eV": -3.32, "lower_mark_eV": -5.2, "upper_mark_eV": -1.0}}, "states_at_the_fermi_level_per_eV_per_atom": 0.28, "mean_states_per_eV_per_atom_in_ranges_from_the_fermi_level": {"−1.5 to 0 eV": 0.86, "−0.3 to 0 eV": 0.16, "0 to 0.3 eV": 0.42, "0 to 1.5 eV": 0.57}, "shares_at_the_fermi_level_percent": {"Ru 4d": 31, "Sc 3d": 22, "In 5p": 18, "Pd 4d": 16, "In 5s": 1, "the rest": 11}, "states_at_the_fermi_level_per_eV_per_atom_of_its_element": {"Sc 3d": 0.25, "Ru 4d": 0.35, "Pd 4d": 0.18, "In 5s": 0.008, "In 5p": 0.2}}, "ground_state": {"method": "r²SCAN", "program": "our DFT code", "energy_above_hull_meV_per_atom": 0, "magnetic_order": "none"}, "notes_on_the_results": {"notes": ["Within 1.5 eV of the Fermi level the density of states, per eV and atom and averaged over about 0.1 eV, is highest (2.99) at −1.45 eV. It stays above half of that from −1.58 to −1.27 eV, which reaches beyond those 1.5 eV. Within 1.5 eV of the Fermi level it is lowest (0.13) at −0.20 eV."]}, "run_times": {"this_property": ["Our DFT code, r²SCAN single point with density of states (4 atoms, 10×10×10 k-mesh, 18×18×18 k-mesh for the density of states): 21 s on 4 vCPUs (AMD EPYC)."]}}